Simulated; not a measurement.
{"formula": "MgSiO3", "space_group": "Cmcm", "property": "electric field gradients and quadrupole couplings", "method": {"name": "r²SCAN", "program": "dft", "known_error": "In our tests on 74 crystals, 83 quadrupole couplings of various elements lay typically 10% from the measured ones, and within 25% four times in five, though small ones can be far off."}, "notes": ["The gradients are for atoms at rest. Vzz is the tensor's principal value of largest size. A coupling is the size of eQVzz/h, for the isotope's tabulated quadrupole moment Q (Stone, IAEA, INDC(NDS)-0833, 2021). A site's number counts its element's sites in the structure's order.", "The remaining notes are on the crystal's structure and ground state.", "The gap in r²SCAN is typically 20 to 30% too narrow, by our tests."], "caution": "Some of these results are doubtful; see the notes after them.", "structure": {"cell": {"a": 2.685, "b": 9.093, "c": 6.656}, "sites": [["Mg", "4c", 0, 0.2601, 0.25], ["Si", "4a", 0, 0, 0], ["O", "4c", 0, 0.9272, 0.25], ["O", "8f", 0, 0.3739, 0.5557]], "relaxed_in": "r²SCAN", "starting_structure": "a calculated one from the Materials Project"}, "values": {"sites": {"Mg": {"Vzz_1e21_V_per_m2": 0.99, "asymmetry": 0.47, "Vzz_axis": "along c", "isotope": "25Mg", "quadrupole_coupling_size_MHz": 4.78, "highest_NQR_line_MHz": 1.38}, "Si": {"Vzz_1e21_V_per_m2": 0.8, "asymmetry": 0.09}, "O1": {"Vzz_1e21_V_per_m2": -8.92, "asymmetry": 0.83, "isotope": "17O", "quadrupole_coupling_size_MHz": 5.52, "highest_NQR_line_MHz": 1.5}, "O2": {"Vzz_1e21_V_per_m2": -8.32, "asymmetry": 0.63, "isotope": "17O", "quadrupole_coupling_size_MHz": 5.15, "highest_NQR_line_MHz": 1.45}}}, "ground_state": {"method": "r²SCAN", "program": "dft", "energy_above_hull_meV_per_atom": 246, "magnetic_order": "none"}, "notes_on_the_results": {"notes": ["Where the asymmetry is near 1, Vzz's sign and axis say little.", "The remaining notes are on the crystal's structure and ground state.", "The crystal lies 246 meV per atom above another structure of this formula, a measured one (COD 1548551) in space group P2_1/c."]}, "run_times": {"this_property": ["r²SCAN single point with electric field gradients (10 atoms, 450 k-points): 7 s on 4 vCPUs (AMD EPYC)."]}}